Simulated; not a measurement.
{"formula": "La4YS7", "space_group": "Cm", "property": "Bader charges", "method": {"name": "r²SCAN+rVV10, with Bader's analysis of the density", "program": "our DFT code", "known_error": "In our tests on over 100 crystals, our DFT code's and VASP's mean charges of an element differed by 0.01 e in the median, and by about 0.3 e at most, in perchlorates, where our DFT code's match a calculation with all the electrons."}, "notes": ["Sites are numbered by element in the order of the structure's list, and are given only where an element's atoms differ by 0.05 e or more.", "A Bader charge is not an oxidation state: in a salt it's usually smaller, and in an alloy it also counts how the atoms share the space.", "Our own script averages the atoms' charges, and gives any maximum of the density on a bond between two like atoms of a non-metal or metalloid to those atoms.", "Electrons between the atoms, as in an electride, count as an atom's unless the density has a maximum there."], "structure": {"cell": {"a": 13.483, "b": 4.003, "c": 11.915, "beta": 105.76}, "sites": [["La", "2a", 0, 0, 0], ["La", "2a", 0.1122, 0, 0.4305], ["La", "2a", 0.304, 0, 0.198], ["La", "2a", 0.6984, 0, 0.8093], ["Y", "2a", 0.8877, 0, 0.5804], ["S", "2a", 0.0399, 0, 0.7797], ["S", "2a", 0.2719, 0, 0.651], ["S", "2a", 0.3391, 0, 0.9524], ["S", "2a", 0.4923, 0, 0.5059], ["S", "2a", 0.6608, 0, 0.0545], ["S", "2a", 0.7431, 0, 0.3628], ["S", "2a", 0.9595, 0, 0.2188]], "relaxed_in": "r²SCAN+rVV10", "starting_structure": "a calculated one from the Alexandria database"}, "values": {"mean_charges_e": {"La": 1.86, "Y": 1.98, "S": -1.35}, "charges_of_unlike_sites_e": {"La1": 1.83, "La2": 1.83, "La3": 1.89, "La4": 1.89, "S1": -1.31, "S2": -1.4, "S3": -1.32, "S4": -1.4, "S5": -1.33, "S6": -1.37, "S7": -1.29}, "mean_basin_volumes_Å3": {"La": 21.4, "Y": 14.8, "S": 29.9}}, "ground_state": {"method": "r²SCAN+rVV10", "program": "our DFT code", "energy_above_hull_meV_per_atom": 38, "magnetic_order": "none"}, "notes_on_the_results": {"notes": ["The remaining notes are on the crystal's structure and ground state.", "The ground state's Fermi level lies about 0.9 eV above a gap of about 1.3 eV, with 1 electron between them for every 12 atoms."]}, "run_times": {"this_property": ["Our DFT code, r²SCAN+rVV10 single point with Bader charges (12 atoms, 400 k-points): 31 s on 16 vCPUs (AMD EPYC)."]}}